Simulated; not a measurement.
{"formula": "ZrPdAl", "space_group": "Pnma", "property": "orbital make-up of the electronic states", "method": {"name": "r²SCAN, with Löwdin's projections of the states", "program": "our DFT code", "known_error": "In our tests on 61 crystals, our DFT code and VASP agreed within 0.05 eV on a centre and 1 point on a share nine times in ten, but another choice of orbitals often changes a share by 10 to 60% of itself, and typically moves a centre by 0.1 eV, or by 0.3 for an early metal's d and 0.7 for a metal's p."}, "notes": ["Our DFT code projects the states on free atoms' orbitals, made orthogonal by Löwdin's method, and our own script averages over energy, so counts and shares are approximate.", "A shell's centre is the mean energy of the middle 80% of its filled states, over all its element's atoms, and its marks are the means around their 10% and 90% points. Its count includes its share of the bonds, so a formally empty shell has one too.", "Energies are from the Fermi level, and states are counted down to −12 eV, or −17 for Zr 4d and Al 3p. A shell may have gaps between its marks, so its centre is a mean and needn't be a level. Weight in a distant band can pull a mark far out, and the centre too.", "Densities of states are of both spins, and are converged to about 5%, except beside narrow peaks and in dips. Those at the Fermi level are averaged over about 0.1 eV, so beside a steep edge they take in its tail.", "The rest of the states lies in shells that aren't named, such as most elements' outer s, or in no orbital, as between the atoms. Most metals' empty p shells aren't projected on, so their neighbours' counts and shares take in part of that weight."], "caution": "The crystal's structure or ground state is in some doubt; see the notes after the results.", "values": {"filled_shells": {"Zr 4d": {"electrons_per_atom": 3.0, "centre_eV": -1.81, "lower_mark_eV": -5.1, "upper_mark_eV": -0.2}, "Pd 4d": {"electrons_per_atom": 9.2, "centre_eV": -3.83, "lower_mark_eV": -5.0, "upper_mark_eV": -2.4}, "Al 3p": {"electrons_per_atom": 2.3, "centre_eV": -2.57, "lower_mark_eV": -5.2, "upper_mark_eV": -0.4}}, "states_at_the_fermi_level_per_eV_per_atom": 0.65, "mean_states_per_eV_per_atom_in_ranges_from_the_fermi_level": {"−1.5 to 0 eV": 0.7, "−0.3 to 0 eV": 0.8, "0 to 0.3 eV": 0.64, "0 to 1.5 eV": 0.59}, "shares_at_the_fermi_level_percent": {"Zr 4d": 56, "Al 3p": 23, "Pd 4d": 13, "the rest": 8}, "states_at_the_fermi_level_per_eV_per_atom_of_its_element": {"Zr 4d": 1.09, "Pd 4d": 0.24, "Al 3p": 0.45}}, "structure": {"cell": {"a": 6.794, "b": 4.07, "c": 7.629}, "sites": [["Zr", "4c", 0.0118, 0.25, 0.1839], ["Pd", "4c", 0.1522, 0.25, 0.5688], ["Al", "4c", 0.2817, 0.25, 0.8869]], "relaxed_in": "r²SCAN", "starting_structure": "a calculated one from the Open Quantum Materials Database"}, "ground_state": {"method": "r²SCAN", "program": "our DFT code", "energy_above_hull_meV_per_atom": 58, "magnetic_order": "ferromagnetic"}, "notes_on_the_results": {"notes": ["Within 1.5 eV of the Fermi level the density of states, per eV and atom and averaged over about 0.1 eV, is highest (0.86) at −0.25 eV. Within 1.5 eV of the Fermi level it is lowest (0.47) at the lower end of that range.", "The remaining notes are on the crystal's structure and ground state.", "The crystal lies 58 meV per atom above another structure of this formula, one built by analogy with a form of ZrPtAl, in space group P-62c.", "DFT often gives a metal weak moments that the real one lacks, so this one's may not be real."]}, "run_times": {"this_property": ["Our DFT code, r²SCAN single point with density of states (12 atoms, 270 k-points, 1,440-point k-mesh for the density of states, spin-polarised): 50 s on 16 vCPUs (AMD EPYC)."]}}